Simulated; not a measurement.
{"formula": "Sr2CoO4", "space_group": "Cmce", "property": "Bader charges", "method": {"name": "r²SCAN+U (U = 2.3 eV on Co), with Bader's analysis of the density", "program": "our DFT code", "known_error": "In our tests on over 100 crystals, our DFT code's and VASP's mean charges of an element differed by 0.01 e in the median, and by about 0.3 e at most, in perchlorates, where our DFT code's match a calculation with all the electrons."}, "notes": ["Sites are numbered by element in the order of the structure's list, and are given only where an element's atoms differ by 0.05 e or more.", "A Bader charge is not an oxidation state: in a salt it's usually smaller, and in an alloy it also counts how the atoms share the space.", "Our own script averages the atoms' charges, and gives any maximum of the density on a bond between two like atoms of a non-metal or metalloid to those atoms.", "The remaining notes are on the crystal's structure and ground state.", "In our tests on oxides, the gap in r²SCAN with a U missed measured ones by 0.5 eV on average, and was about as often too wide as too narrow.", "r²SCAN+U can choose the wrong magnetic order, or give one to a crystal that really has none."], "caution": "The crystal's structure or ground state is in some doubt; see the notes after the results.", "values": {"mean_charges_e": {"Sr": 1.6, "Co": 1.73, "O": -1.23}, "charges_of_unlike_sites_e": {"O1": -1.31, "O2": -1.15}, "mean_basin_volumes_Å3": {"Sr": 16.0, "Co": 6.9, "O": 13.2}}, "structure": {"cell": {"a": 12.538, "b": 5.415, "c": 5.415}, "sites": [["Sr", "8d", 0.3552, 0, 0], ["Co", "4a", 0, 0, 0], ["O", "8d", 0.1585, 0, 0], ["O", "8f", 0, 0.2301, 0.2301]], "relaxed_in": "r²SCAN+U (U = 2.3 eV on Co)", "starting_structure": "a calculated one from the Alexandria database"}, "ground_state": {"method": "r²SCAN+U", "program": "our DFT code", "energy_above_hull_meV_per_atom": 0, "magnetic_order": "ferromagnetic", "kind_of_order_is_decided_in_this_method": false}, "notes_on_the_results": {"notes": ["The remaining notes are on the crystal's structure and ground state.", "The crystal's relaxation began in space group P-1 with 28 atoms in the primitive cell, and ended within 0.03 Å of the higher symmetry of space group Cmce.", "The magnetic order is undecided, since the lowest states are too close to rank with confidence."]}, "run_times": {"this_property": ["Our DFT code, r²SCAN+U single point with Bader charges (28 atoms, 120 k-points, spin-polarised): 41 s on 16 vCPUs (AMD EPYC)."]}}